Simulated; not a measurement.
{"formula": "CaMn6SiO12", "space_group": "I4_1/acd", "property": "band gap and magnetic moments under pressure", "method": {"name": "r²SCAN+U (U = 1.7 eV on Mn), from cells of slightly less and more volume with the shape and atoms relaxed, at 0 K", "program": "dft", "known_error": "In our tests of r²SCAN on nine mostly stiff crystals without moments, the gap's dE/d ln V was on average 1.0 eV from the measured one and its dE/dP 7 meV per GPa, though a soft crystal's error per GPa can be many times that, and those tests say nothing of a magnet's slopes."}, "notes": ["The remaining notes are on the crystal's structure and ground state.", "In our tests on oxides, the gap in r²SCAN with a U missed measured ones by 0.5 eV on average, and was about as often too wide as too narrow.", "r²SCAN+U can choose the wrong magnetic order, or give one to a crystal that really has none."], "caution": "Some of these results are doubtful; see the notes after them.", "values": {"gap_slope_with_pressure_meV_per_GPa": 3.9, "gap_slope_with_log_volume_eV": -0.7, "least_direct_gap_slope_with_log_volume_eV": null, "log_moment_slope_with_log_volume": 0.22, "hydrostatic_bulk_modulus_GPa": 181}, "structure": {"origin_choice": 2, "cell": {"a": 9.495, "c": 18.913}, "sites": [["Ca", "8b", 0, 0.25, 0.125], ["Mn", "16c", 0, 0, 0], ["Mn", "16e", 0.0282, 0, 0.25], ["Mn", "16f", 0.2373, 0.4873, 0.125], ["Si", "8a", 0, 0.25, 0.375], ["O", "32g", 0.0818, 0.1376, 0.9247], ["O", "32g", 0.1161, 0.0958, 0.698], ["O", "32g", 0.1416, 0.0798, 0.0566]], "relaxed_in": "r²SCAN+U (U = 1.7 eV on Mn)", "starting_structure": "a measured one from the Crystallography Open Database"}, "ground_state": {"method": "r²SCAN+U", "program": "dft", "energy_above_hull_meV_per_atom": 0, "band_gap_eV": 0.79, "magnetic_order": "ferromagnetic"}, "notes_on_the_results": {"notes": ["With 2% less and more volume (steps of 0.02 in ln V), and the shape and atoms relaxed, in the same magnetic order, the pressure changes by +3.79 and −3.44 GPa, which is a bulk modulus of 181 GPa. Each 1% of volume changes a by 0.36% and c by 0.29%.", "The r²SCAN+U gap changes by +14 meV when squeezed and by −14 meV when stretched, so dE/d ln V is −0.70 eV and dE/dP is 3.9 meV per GPa.", "The least direct gap changes by +23 meV when squeezed and by −40 meV when stretched. Those make no single slope. The squeezed side alone gives a dE/d ln V of −1.13 eV and the stretched side −2.02, and neither counts as a result.", "The integral of the spin density's size, which is 1.26 μB per atom, changes by −0.44% when squeezed and by +0.46% when stretched, so d ln m/d ln V is 0.22. The net moment doesn't change.", "A slope of under 1 eV in the volume is within the method's error, so even its sign is unsure.", "The remaining notes are on the crystal's structure and ground state.", "The gap depends on the magnetic order: on the k-points of the final runs in r²SCAN+U, an order with opposed spins at +19.2 meV per Mn has a gap about 0.4 eV wider than the given order's."]}, "run_times": {"this_property": ["r²SCAN+U relaxation in a fixed cell, 5 runs (80 atoms, 75 k-points, spin-polarised): from 88 s (2 steps) to 3.1 min (6 steps) on 16 vCPUs (AMD EPYC), summing to 11 min.", "r²SCAN+U single point with band energies, 3 runs (80 atoms, 75 k-points, bands at 27 k-points, spin-polarised): 97 s to 2.0 min each on 16 vCPUs (AMD EPYC), summing to 5.4 min.", "Together these used 4.4 vCPU-hours."]}}